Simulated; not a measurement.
{"formula": "NbMnIr6", "space_group": "P-6m2", "property": "Bader charges", "method": {"name": "r²SCAN, with Bader's analysis of the density", "program": "our DFT code", "known_error": "In our tests on over 100 crystals, our DFT code's and VASP's mean charges of an element differed by 0.01 e in the median, and by about 0.3 e at most, in perchlorates, where our DFT code's match a calculation with all the electrons."}, "notes": ["A Bader charge is not an oxidation state: in a salt it's usually smaller, and in an alloy it also counts how the atoms share the space.", "Our own script averages the atoms' charges, and gives any maximum of the density on a bond between two like atoms of a non-metal or metalloid to those atoms.", "Electrons between the atoms, as in an electride, count as an atom's unless the density has a maximum there.", "The values leave out spin–orbit coupling.", "The remaining notes are on the crystal's structure and ground state.", "r²SCAN can give a metal moments that are too large, or that the real one lacks, and can choose the wrong order."], "caution": "The crystal's structure or ground state is in some doubt; see the notes after the results.", "values": {"mean_charges_e": {"Nb": 1.63, "Mn": 1.03, "Ir": -0.44}, "mean_basin_volumes_Å3": {"Nb": 10.9, "Mn": 9.2, "Ir": 15.9}}, "structure": {"cell": {"a": 5.508, "c": 4.398}, "sites": [["Nb", "1a", 0, 0, 0], ["Mn", "1d", "1/3", "2/3", 0.5], ["Ir", "3j", 0.4978, 0.5022, 0], ["Ir", "3k", 0.8297, 0.1703, 0.5]], "relaxed_in": "r²SCAN", "starting_structure": "a calculated one from the Open Quantum Materials Database"}, "ground_state": {"method": "r²SCAN", "program": "our DFT code", "energy_above_hull_meV_per_atom": 47, "magnetic_order": "antiferromagnetic"}, "notes_on_the_results": {"notes": ["The remaining notes are on the crystal's structure and ground state.", "A non-collinear magnetic order, of which none was calculated, is likely to be lower."]}, "run_times": {"this_property": ["Our DFT code, r²SCAN single point with Bader charges (16 atoms, 378 k-points, spin-polarised): 2.3 min on 16 vCPUs (Intel Xeon)."]}}